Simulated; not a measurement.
{"formula": "LaNb4O6", "space_group": "P4/mmm", "property": "shifts of the vibrations at Γ with pressure", "method": {"name": "harmonic modes at Γ, from force constants by perturbation theory in r²SCAN, in cells with 2% less and more volume, with the shape and atoms relaxed", "program": "The DFT code, with our own scripts for the modes and their slopes", "known_error": "In our only test on a metal, Sb, the slope was nearly twice the measured one, while in 14 insulators without moments, half of 62 measured slopes, all under 10 cm⁻¹ per GPa, were met within 0.4."}, "notes": ["A Grüneisen parameter is −d ln ν/d ln V, and a slope is that times the frequency over the bulk modulus, both at zero pressure and 0 K.", "A line whose frequency is imaginary or zero is given no shift.", "In our tests, two codes' Grüneisen parameters differed by up to 0.15 for lines above 170 cm⁻¹, and mostly by up to 0.4 for those from 90 to 150, and none under 90 was compared. For a line near 90 cm⁻¹ that pressure softens fast, they were −5.9 and −4.4.", "A negative frequency is an imaginary one.", "The k-points can move a metal's low modes far: in our tests a denser mesh raised one by half in one metal, and made a large imaginary one real in another."], "caution": "Some of these results are doubtful; see the notes after them.", "values": {"highest_mode_slope_cm-1_per_GPa": null, "highest_mode_gruneisen_parameter": null, "least_gruneisen_parameter_of_modes_from_50_cm-1": null, "modes": [{"frequency_cm-1": -76, "symmetry": "Eu", "allowed_in": "infrared", "gruneisen_parameter": null, "slope_cm-1_per_GPa": null, "kinetic_energy_and_motion": "La 64%, O 26%"}, {"frequency_cm-1": 82, "symmetry": "A2u", "allowed_in": "infrared", "gruneisen_parameter": null, "slope_cm-1_per_GPa": null, "kinetic_energy_and_motion": "La 62%, Nb 21%, O 17%"}, {"frequency_cm-1": 116, "symmetry": "A2u", "allowed_in": "infrared", "gruneisen_parameter": null, "slope_cm-1_per_GPa": null, "kinetic_energy_and_motion": "O 62%, Nb 24%"}, {"frequency_cm-1": 143, "symmetry": "Eu", "allowed_in": "infrared", "gruneisen_parameter": null, "slope_cm-1_per_GPa": null, "kinetic_energy_and_motion": "Nb 56%, O 36%"}, {"frequency_cm-1": 166, "symmetry": "Eg", "allowed_in": "Raman", "gruneisen_parameter": null, "slope_cm-1_per_GPa": null, "kinetic_energy_and_motion": "Nb 77%, O 23%"}, {"frequency_cm-1": 194, "symmetry": "Eu", "allowed_in": "infrared", "gruneisen_parameter": null, "slope_cm-1_per_GPa": null, "kinetic_energy_and_motion": "Nb 87%"}, {"frequency_cm-1": 199, "symmetry": "B2u", "allowed_in": "neither Raman nor infrared", "gruneisen_parameter": null, "slope_cm-1_per_GPa": null, "kinetic_energy_and_motion": "Nb 86%"}, {"frequency_cm-1": 212, "symmetry": "Eu", "allowed_in": "infrared", "gruneisen_parameter": null, "slope_cm-1_per_GPa": null, "kinetic_energy_and_motion": "Nb 52%, O 45%"}, {"frequency_cm-1": 260, "symmetry": "A1g", "allowed_in": "Raman", "gruneisen_parameter": null, "slope_cm-1_per_GPa": null, "kinetic_energy_and_motion": "Nb 91%"}, {"frequency_cm-1": 268, "symmetry": "A2u", "allowed_in": "infrared", "gruneisen_parameter": null, "slope_cm-1_per_GPa": null, "kinetic_energy_and_motion": "Nb 69%, O 31%"}, {"frequency_cm-1": 305, "symmetry": "Eu", "allowed_in": "infrared", "gruneisen_parameter": null, "slope_cm-1_per_GPa": null, "kinetic_energy_and_motion": "O 80%, Nb 19%"}, {"frequency_cm-1": 315, "symmetry": "Eg", "allowed_in": "Raman", "gruneisen_parameter": null, "slope_cm-1_per_GPa": null, "kinetic_energy_and_motion": "O 85%, Nb 15%"}, {"frequency_cm-1": 389, "symmetry": "B2u", "allowed_in": "neither Raman nor infrared", "gruneisen_parameter": null, "slope_cm-1_per_GPa": null, "kinetic_energy_and_motion": "O 86%; stretches Nb–O"}, {"frequency_cm-1": 411, "symmetry": "B1g", "allowed_in": "Raman", "gruneisen_parameter": null, "slope_cm-1_per_GPa": null, "kinetic_energy_and_motion": "O 100%; stretches Nb–O"}, {"frequency_cm-1": 419, "symmetry": "A2u", "allowed_in": "infrared", "gruneisen_parameter": null, "slope_cm-1_per_GPa": null, "kinetic_energy_and_motion": "O 79%, Nb 21%; stretches Nb–O"}, {"frequency_cm-1": 471, "symmetry": "A1g", "allowed_in": "Raman", "gruneisen_parameter": null, "slope_cm-1_per_GPa": null, "kinetic_energy_and_motion": "O 91%; stretches Nb–O"}, {"frequency_cm-1": 518, "symmetry": "Eg", "allowed_in": "Raman", "gruneisen_parameter": null, "slope_cm-1_per_GPa": null, "kinetic_energy_and_motion": "O 93%; stretches Nb–O"}, {"frequency_cm-1": 518, "symmetry": "Eu", "allowed_in": "infrared", "gruneisen_parameter": null, "slope_cm-1_per_GPa": null, "kinetic_energy_and_motion": "O 91%; stretches Nb–O"}, {"frequency_cm-1": 534, "symmetry": "Eu", "allowed_in": "infrared", "gruneisen_parameter": null, "slope_cm-1_per_GPa": null, "kinetic_energy_and_motion": "O 94%; stretches Nb–O"}, {"frequency_cm-1": 674, "symmetry": "A2u", "allowed_in": "infrared", "gruneisen_parameter": null, "slope_cm-1_per_GPa": null, "kinetic_energy_and_motion": "O 96%; stretches Nb–O"}], "bulk_modulus_GPa": 214, "percent_change_of_axes_for_1_percent_of_volume": {"a": 0.28, "c": 0.43}}, "structure": {"cell": {"a": 4.191, "c": 7.961}, "sites": [["La", "1a", 0, 0, 0], ["Nb", "2e", 0, 0.5, 0.5], ["Nb", "2h", 0.5, 0.5, 0.2558], ["O", "1b", 0, 0, 0.5], ["O", "1c", 0.5, 0.5, 0], ["O", "4i", 0, 0.5, 0.2278]], "relaxed_in": "r²SCAN", "starting_structure": "a calculated one, made by putting other elements into a structure from the Materials Project or the Crystallography Open Database and relaxing it with the learned potential PET-OMat"}, "ground_state": {"method": "r²SCAN", "program": "dft", "energy_above_hull_meV_per_atom": 81, "magnetic_order": "none"}, "notes_on_the_results": {"notes": ["In frozen waves, with the same functional and other k-points, the mode nearest to the one at 116 cm⁻¹ lies at 137, so that frequency is doubtful.", "If it's really a metal, free electrons largely hide the infrared lines.", "An imaginary frequency means that in r²SCAN the crystal would distort along that vibration. Moving the atoms along the vibration at 76i cm⁻¹ would lower the space group to Amm2 or Pmm2, or further, depending on how its components are combined.", "No shift counts as a value, since the structure is unstable as calculated.", "Its harmonic spectrum, by frozen waves, has a mode of 104i cm⁻¹ at A, so the crystal may distort at 0 K, and all of this is for the undistorted structure."]}, "run_times": {"this_property": ["r²SCAN relaxation in a fixed cell, 5 runs (11 atoms, 648 k-points): from 6 s (2 steps) to 9 s (4 steps) on 16 vCPUs, summing to 36 s.", "r²SCAN DFPT Γ-point phonons with their ground state, 3 runs (11 atoms, 648 k-points): 7.0 to 14 min each on 16 vCPUs, summing to 28 min.", "Together these used 7.7 vCPU-hours."]}}